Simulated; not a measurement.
{"material": "amorphous As₁₃P₉Se₇₈", "family": "selector and phase-change alloys", "design": {"base": "Se", "second": "P", "second_percent": 9, "third": "As", "third_percent": 13, "fourth": null, "fourth_percent": 0}, "nominal_atomic_percent": {"As": 13.0, "P": 9.0, "Se": 78.0}, "method": "A learned potential (a NEP) cooled 6 melts of about 100 atoms (starting temperature 1200 K) at 0.7 K/ps, under 0.3 GPa, and another, PET-MAD, annealed them. r²SCAN+rVV10 then relaxed each glass's atoms and volume at 0 K. The melts were cooled under a load, which was chosen to bring six trial glasses near their measured densities. So fast a quench leaves more disorder than a real glass has, and the composition may really crystallise or unmix. The cells were relaxed in r²SCAN+rVV10 at one k-point, without spin, first by VASP and then more tightly by our DFT code, which moved a cell's atoms by up to 0.80 Å. The density, the neighbours, the spectrum and HSE06's levels are our DFT code's, of the cells as it left them. The moduli, the formation energy and any dielectric constant are VASP's, of the cells as VASP had left them. A cell counts as relaxed if no force is over 0.15 eV/Å. A learned potential proposes how the ions follow a strain or a field, and directions in which it slides are pinned. That can leave one cell's modulus a fifth too high. The moduli are Voigt's averages, an upper bound. Neighbours are counted within 0.4 Å of the sum of their covalent radii but not across four-membered rings, and their means are over the atoms. The mean bond length averages each kind of bond's median. The formation energy is from the elements' crystals and molecules, whose runs had their own cutoff and k-meshes, with no correction. The electrons' responses are plain r²SCAN's. The spectrum is our DFT code's, of independent electrons on a 2×2×2 mesh, with the empty bands raised by HSE06's shift. Tauc's line is fitted where α is 100,000 to 400,000 per cm. The index is at 1550 nm, from that spectrum alone. The index leaves out the defects' absorption, below the Tauc gap or under 0.25 eV in r²SCAN. From that cut up to the foot of the range of Tauc's fit, or to 0.2 eV above the cut if that is higher, ε₂ is capped by a curve of Tauc's form, (1 − cut/E)², which is scaled to meet the spectrum there, so that ε₂ falls to zero with no step. That shape is a choice. The index's standard error holds the cut and the cap still. A nearly gapless cell's index can be a fifth from the others'. In plain r²SCAN the mean gap of the cells is 0.92 eV at Γ, but 0.86 eV on the spectrum's mesh, so a gap at Γ can overstate a cell's band gap.", "check_against_measurements": {"summary": "Against measurements on chalcogenide films and glasses, this method's mean error, and its root-mean-square error in a change, were: density 3% low and 4% (32 cases, and 1 with no value); Young's modulus 14% low and 20% (32 cases); index 7% high and 11% (18 cases); dielectric constant κ 4% high and 24% (8 cases, and 2 with no value); Tauc gap 22% low and 29% (27 cases). Over amorphous materials of all sorts, they were 1% high and 2% for 50 bond lengths, and 1% high and 13% for 53 coordination numbers. Between like materials the Tauc gap did no better than predicting no change. There were too few cases to judge dielectric constant κ. No formation energy or thermal conductivity was compared. The check didn't have the cap on the spectrum, or our DFT code's relaxation, spectra and levels, so the errors with those are untested.", "properties": {"density": {"bar": "met", "least_change_taken_as_resolved": "10%"}, "Young's modulus": {"bar": "missed, with an error in a change of 20%, against a bar of 13% and 44% for predicting no change", "least_change_taken_as_resolved": "22%"}, "refractive index": {"bar": "missed, with an error in a change of 11%, against a bar of 3.5% and 22% for predicting no change", "least_change_taken_as_resolved": "13%"}, "mean bond length": {"bar": "missed, with an error in a change of 2.7% among films, against a bar of 2% and 22% for predicting no change", "least_change_taken_as_resolved": "4%"}, "mean coordination number": {"bar": "missed, with an error in a change of 13% (15% among films), against a bar of 10% and 69% for predicting no change", "least_change_taken_as_resolved": "17%"}}, "failed": {"Tauc gap, between like materials": "an error in a change of 29%, against a bar of 9% and 24% for predicting no change"}}, "density_g_per_cm3": {"mean": 4.106, "standard_error": 0.035, "cells": 6}, "youngs_modulus_gpa": null, "refractive_index": {"mean": 2.706, "standard_error": 0.014, "cells": 6}, "static_dielectric_constant": {"mean": 9.575, "standard_error": 0.418, "cells": 2}, "tauc_gap_ev": {"mean": 1.554, "standard_error": 0.042, "cells": 6}, "mean_coordination": {"mean": 2.227, "standard_error": 0.004, "cells": 6}, "mean_bond_length_angstrom": {"mean": 2.364, "standard_error": 0.002, "cells": 6}, "formation_energy_ev_per_atom": {"mean": 0.033, "standard_error": 0.003, "cells": 6}, "reuss_lower_bound_on_youngs_modulus_gpa": null, "neighbours": {"As": {"As": {"number": 0.051, "median_distance_angstrom": 2.5}, "Se": {"number": 2.962, "median_distance_angstrom": 2.429}}, "P": {"P": {"number": 0.111, "median_distance_angstrom": 2.232}, "Se": {"number": 3.333, "median_distance_angstrom": 2.287}}, "Se": {"As": {"number": 0.494, "median_distance_angstrom": 2.429}, "P": {"number": 0.385, "median_distance_angstrom": 2.287}, "Se": {"number": 1.077, "median_distance_angstrom": 2.359}}}, "spectrum": {"note": "Near and below the gap it includes the defect states that so fast a quench leaves. There one cell's transition can dominate, and so coarse a mesh can exaggerate it.", "photon_energy_ev": [0.6, 1.1, 1.6, 2.1, 2.6, 3.1, 3.6, 4.1, 4.6], "epsilon_2": [0.0, 0.283, 0.412, 2.047, 5.096, 7.383, 8.273, 8.412, 7.921]}, "each_cells_hse06_gap_between_levels_at_gamma_ev": [1.344, 1.665, 1.579, 1.141, 0.737, 1.774], "hse06_shift_of_the_spectrum_ev": 0.534, "each_cells_refractive_index": [2.685, 2.754, 2.655, 2.721, 2.712, 2.708], "notes_on_the_results": {"why_null": "Values of youngs_modulus_gpa and reuss_lower_bound_on_youngs_modulus_gpa that aren't known to be sound are left out.", "remarks": ["Cell 1 gave no response to a field. The electrons didn't reach self-consistency.", "Cell 4 gave no response to a field. As VASP had left it, its gap in r²SCAN is under 0.25 eV, which is too narrow for a finite field.", "HSE06's highest filled and lowest empty levels at Γ may be a defect's.", "HSE06's shift is how much further apart it puts the six levels on each side of the gap, on average, than r²SCAN does.", "Tauc's line is fitted to the cells' mean r²SCAN spectrum of independent electrons, raised by HSE06's shift, where α is 100,000 to 400,000 cm⁻¹.", "The cells that have a spectrum have a mean density of 4.106 g/cm³.", "The index depends on the place and the shape of its cut. With a linear ramp from 0.2 eV below the cut to 0.2 eV above it, in place of the cap, it would be 2.714."]}, "run_times": ["melt and quench on a learned NEP in LAMMPS, and an anneal on PET-MAD-S 1.6, 6 runs (100 atoms): 1,221 to 1,345 s each on 4 vCPUs (AMD EPYC).", "r²SCAN+rVV10 relaxation in our DFT code, 6 runs (100 atoms): 69 to 272 s each on 8 vCPUs (AMD EPYC).", "r²SCAN optical spectrum and HSE06 levels in our DFT code, 6 runs (100 atoms): 119 to 149 s each on 16 vCPUs (AMD EPYC)."]}